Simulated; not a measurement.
{"formula": "AgNO3", "space_group": "R3m", "property": "Seebeck coefficient against doping and temperature", "of": {"carriers": "electrons"}, "method": {"name": "Boltzmann equation at a constant relaxation time, on r²SCAN's bands with spin–orbit coupling", "program": "The DFT code and BoltzTraP2 26.3.1", "known_error": "In our only tests with gaps over 1 eV in r²SCAN, on three oxides and TiCoSb, whose gaps reach 2.2 eV, it fell short of all 14 measured coefficients, typically by a third."}, "notes": ["BoltzTraP2 interpolated the bands from 142 k-points that symmetry leaves distinct, and misses further points near the edges by about 1 meV.", "Each mass is that of one parabolic band with as many electrons and the same conductivity or Seebeck coefficient.", "The values without an axis are for grains of all orientations side by side.", "While one sign of carrier conducts, the coefficient depends on how the relaxation time changes with energy, and not on its length. The second set of values has scattering in proportion to the density of states, which in doped crystals missed measurements by more, nearly always falling short, and sometimes had the wrong sign.", "The highest power factor is sought among the dopings of 10¹⁷ to 10²¹ per cm³ that give the coefficient the carriers' own sign, and leave the Fermi level within 0.5 eV of the gap.", "Doping only moves the Fermi level in the static crystal's bands, which is crude at 10²¹ per cm³. Phonon drag and polarons are left out, and whether the crystal can be so doped or so heated isn't calculated.", "The remaining notes are on the crystal's structure and ground state.", "A real form can lie above another if it is made at high pressure or temperature. DFT can also misrank two forms, as r²SCAN puts rutile above anatase, and hcp Co above bcc.", "r²SCAN puts Cu's and Ag's filled d levels too high, so such a compound's gap is typically 0.8 to 1.5 eV too narrow, and can close."], "structure": {"cell": {"a": 5.087, "c": 8.172}, "sites": [["Ag", "3a", 0, 0, 0], ["N", "3a", 0, 0, 0.4203], ["O", "9b", 0.1423, 0.8577, 0.4179]], "relaxed_in": "r²SCAN", "starting_structure": "a calculated one from the Materials Project"}, "values": {"net_doping_per_cm3": [1e+18, 1e+19, 1e+20, 1e+21], "seebeck_coefficient_microvolt_per_K": {"300 K": [-514, -318, -141, -41], "600 K": [-609, -412, -222, -80], "900 K": [-667, -469, -276, -113]}, "seebeck_coefficient_with_scattering_by_density_of_states_microvolt_per_K": {"300 K": [-461, -267, -100, -19], "600 K": [-553, -356, -169, -41], "900 K": [-607, -409, -217, -65]}, "seebeck_coefficient_by_axis_microvolt_per_K": {"a": {"300 K": [-515, -319, -141, -41], "600 K": [-610, -413, -223, -80], "900 K": [-668, -470, -277, -114]}, "c": {"300 K": [-508, -312, -134, -35], "600 K": [-598, -400, -210, -71], "900 K": [-653, -456, -262, -106]}}, "conductivity_over_relaxation_time_1e18_per_ohm_m_s": {"300 K": [0.029, 0.29, 2.9, 25], "600 K": [0.028, 0.28, 2.8, 25], "900 K": [0.027, 0.27, 2.6, 24]}, "conductivity_over_relaxation_time_by_axis_1e18_per_ohm_m_s": {"a": {"300 K": [0.04, 0.4, 3.9, 35], "600 K": [0.039, 0.39, 3.8, 34], "900 K": [0.037, 0.37, 3.6, 33]}, "c": {"300 K": [0.0077, 0.077, 0.73, 5.1], "600 K": [0.0068, 0.068, 0.66, 5.0], "900 K": [0.0061, 0.061, 0.59, 4.8]}}, "fermi_level_above_the_conduction_band_bottom_eV": {"300 K": [-0.09, -0.03, 0.06, 0.27], "600 K": [-0.23, -0.11, 0.02, 0.26], "900 K": [-0.41, -0.22, -0.04, 0.24]}, "conductivity_mass_in_electron_masses": {"300 K": [0.96, 0.96, 0.98, 1.1], "600 K": [1.0, 1.0, 1.0, 1.1], "900 K": [1.1, 1.1, 1.1, 1.2]}, "seebeck_mass_in_electron_masses": {"300 K": [1.2, 1.2, 1.2, 1.4], "600 K": [1.2, 1.2, 1.2, 1.4], "900 K": [1.3, 1.3, 1.3, 1.4]}, "highest_power_factor_over_relaxation_time_1e10_W_per_m_K2_s": {"300 K": 5.7, "600 K": 17, "900 K": 31}, "doping_at_that_power_factor_per_cm3": {"300 K": 1e+20, "600 K": 4e+20, "900 K": 8e+20}, "seebeck_coefficient_at_that_power_factor_microvolt_per_K": {"300 K": -128, "600 K": -121, "900 K": -126}, "gap_of_these_bands_eV": 2.05}, "ground_state": {"method": "r²SCAN", "program": "dft", "energy_above_hull_meV_per_atom": 24, "magnetic_order": "none"}, "notes_on_the_results": {"notes": ["The bands have a gap of 2.05 eV, against a gap of 2.08 eV without spin–orbit coupling.", "Within 0.3 eV of their bottom, the conduction bands have minima at the zone-boundary point k = (0, 0, 1.5) (one valley). Here k is in the reciprocal axes of the conventional cell. Valleys with a barrier of under 15 meV between them count as one.", "The remaining notes are on the crystal's structure and ground state.", "The crystal lies 24 meV per atom above another structure of this formula, one from the Materials Project in space group Pbca."]}, "run_times": {"this_property": ["r²SCAN+SOC single point with band energies, 2 runs (5 atoms, 175 k-points): 33 s (bands at 85 k-points) and 37 s (bands at 97 k-points) on 4 vCPUs (Intel Xeon).", "BoltzTraP2, band interpolation and Boltzmann transport (5 atoms, 10 bands, 142 irreducible k-points): 8 s on 4 vCPUs (AMD EPYC).", "BoltzTraP2, band interpolation and search for valleys (5 atoms, 10 bands, 142 irreducible k-points): 3 s on 4 vCPUs (AMD EPYC).", "Together these used 5.4 vCPU-minutes."]}}